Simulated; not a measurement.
{"material": "Sc₃RuC₄ on diamond(110)", "family": "contacts to diamond", "design": {"semiconductor": "diamond", "face": "(110)", "contact": "Sc3RuC4", "termination": null}, "name": "Sc₃RuC₄ on diamond(110)", "semiconductor": "diamond", "semiconductor_face": "(110)", "contact": "Sc3RuC4", "contact_structure": "relaxed from COD 4302610", "contact_space_group": "Immm", "spin": "none, so any magnetic order is left out", "terminating_element": null, "segregated_element": null, "method": "Periodic cells of alternating semiconductor and contact, each with two interfaces and its own orientation of the contact, which takes the strain. The learned potential PET-MAD chose each cell's endings and arrangement. Our DFT code then relaxed all but the semiconductor's middle in r²SCAN (PAW, 480 eV). A barrier joins r²SCAN's Fermi level to the bulk's HSE06 band edges through the electrostatic potential in that middle, with spin–orbit coupling in the valence edge. It and the interface energy are means of the cell's two interfaces. The interface energy is against the bulk semiconductor and the strained contact, whose strain energy is the learned potential's, at the chemical potentials given, which are in the middle of any range that is left free, and against the pure element for any added atoms. That with no reservoir has each cell at the potentials that favour it least, of those that the two crystals allow. A relaxation has settled once its forces are under 0.12 eV/Å and the next step promises under 0.03 eV, or once they are under 0.35 eV/Å and two steps have gained under 0.03 eV.", "check_against_measurements": {"summary": "This method failed its comparison with measurements on such contacts. Against published hole barriers of 38 contacts on bare or terminated diamond, it was 0.62 eV off (root mean square), and 0.31 eV too high on average. The difference between two contacts or terminations was 0.66 eV off, which ties with the 0.67 eV of predicting none. Compounds and interface energies are unchecked. That comparison came before terminated faces were made to keep their order, and a rerun of most of those cases was no better. The calculated gap is 5.30 eV, against a measured 5.47 (as quoted by Baumann and Nemanich, Journal of Applied Physics 83, 2072, 1998). So these values are this method's, and aren't known to be a real contact's.", "properties": {}}, "notes": ["with one cell, the barrier is that of the arrangement found, and another search could give a different one", "every interface is clean and at 0 K; the search lets the outer 3 to 4 Å of each crystal mix, which for a reactive metal can take up most or all of the contact, as that may be only 11 Å thick", "the search is short and can miss the lowest arrangement, and the barriers have no image lowering or band bending", "the k-mesh is shifted to leave out the zone's centre, so states at a band's very edge aren't sampled; a negative barrier means that the Fermi level lies in the band, and its size is rough", "VASP supplied the band edges' small steps from the k-mesh to the true extrema, and the spin–orbit shift"], "electron_barrier_eV": 4.19, "hole_barrier_eV": 1.11, "hse06_band_gap_eV": 5.3, "interface_energy_J_per_m2": 2.83, "interface_energy_with_no_reservoir_J_per_m2": 5.45, "values_are": "means over the cells", "cells_without_a_result": 0, "barrier_standard_error_eV": 0.14, "barrier_standard_error_is": "from the 0.14 eV by which such a contact's cells usually scatter", "chemical_potentials_against_the_elements_eV": {"C": 0.0, "Sc": -0.88, "Ru": -2.63}, "cells": [{"contact_face": "(001)", "contact_strains_percent": [-3.0, -6.9], "area_angstrom2": 26.9, "formula": "C94Ru2Sc16", "electron_barrier_eV": 4.19, "hole_barrier_eV": 1.11, "interface_energy_J_per_m2": 2.83, "k_mesh": [6, 4, 1], "largest_force_eV_per_angstrom": 0.329, "relaxation_settled": true, "thickest_mixed_layer_angstrom": 0.0, "contact_atoms": 34, "contact_atoms_over_3.6_angstrom_from_the_semiconductors": 24, "structure_from_the_learned_potential": {"lattice_angstrom": [[2.518, 3.561, 0.0], [-5.035, 3.561, 0.0], [-1.287, 3.291, 31.58]], "species": ["Sc", "Sc", "C", "C", "C", "C", "Sc", "Sc", "Sc", "C", "C", "C", "C", "C", "C", "C", "C", "C", "C", "C", "C", "C", "C", "C", "C", "C", "C", "C", "C", "C", "C", "C", "C", "C", "C", "C", "C", "C", "C", "C", "C", "C", "C", "C", "C", "C", "C", "C", "C", "C", "C", "C", "C", "C", "C", "C", "C", "C", "C", "C", "C", "C", "C", "C", "C", "C", "C", "C", "C", "C", "C", "C", "C", "C", "C", "C", "C", "C", "C", "C", "C", "C", "C", "C", "C", "C", "C", "Sc", "Sc", "Sc", "C", "C", "C", "C", "Sc", "Sc", "Sc", "Sc", "C", "C", "C", "C", "Ru", "Ru", "Sc", "Sc", "C", "C", "C", "C", "Sc", "Sc"], "cartesian_positions_angstrom": [[-1.259, 5.93, -12.492], [1.272, 4.134, -12.478], [-4.148, 4.469, -11.866], [-3.412, 5.61, -11.852], [-1.639, 2.658, -11.565], [-0.785, 3.81, -11.545], [-2.592, 4.273, -10.153], [0.108, 2.131, -9.971], [-0.037, 5.094, -9.797], [-3.778, 4.425, -8.203], [-1.226, 0.892, -8.177], [0.003, 3.591, -8.17], [-2.529, 3.515, -8.157], [-1.303, 4.411, -8.151], [0.012, 0.108, -8.092], [-2.522, 6.219, -6.961], [0.006, 2.679, -6.936], [-3.772, 5.361, -6.934], [-2.54, 2.653, -6.919], [-1.286, 5.338, -6.921], [-1.258, 1.809, -6.903], [-2.524, 3.559, -5.654], [-3.776, 4.459, -5.67], [-1.259, 0.906, -5.664], [-5.04, 3.574, -5.663], [-0.002, 3.571, -5.66], [-1.27, 4.456, -5.659], [-2.528, 2.672, -4.406], [-2.517, 6.235, -4.41], [-0.002, 2.677, -4.408], [1.255, 1.785, -4.406], [-1.261, 1.786, -4.402], [-1.266, 5.339, -4.398], [-2.518, 3.561, -3.147], [-1.259, 4.451, -3.147], [-2.518, 7.121, -3.147], [-3.777, 4.451, -3.147], [0.0, 3.561, -3.147], [-1.259, 0.89, -3.147], [-1.259, 5.341, -1.888], [-2.518, 2.67, -1.888], [-3.777, 5.341, -1.888], [-2.518, 6.231, -1.888], [-1.259, 1.78, -1.888], [0.0, 2.67, -1.888], [-2.518, 3.561, -0.629], [-1.259, 4.451, -0.629], [-2.518, 7.121, -0.629], [-3.777, 4.451, -0.629], [0.0, 3.561, -0.629], [1.259, 4.451, -0.629], [-1.259, 5.341, 0.629], [-2.518, 2.67, 0.629], [-3.777, 5.341, 0.629], [-2.518, 6.231, 0.629], [-1.259, 1.78, 0.629], [0.0, 2.67, 0.629], [-2.518, 3.561, 1.888], [-1.259, 4.451, 1.888], [-2.518, 7.121, 1.888], [-3.777, 4.451, 1.888], [0.0, 3.561, 1.888], [1.259, 4.451, 1.888], [-1.259, 5.341, 3.147], [-2.518, 2.67, 3.147], [-3.777, 5.341, 3.147], [-2.518, 6.231, 3.147], [-1.259, 1.78, 3.147], [0.0, 2.67, 3.147], [1.26, 4.461, 4.403], [-2.523, 3.561, 4.411], [0.006, 3.566, 4.409], [-1.262, 4.45, 4.414], [-3.781, 4.448, 4.411], [-0.008, 0.004, 4.418], [-2.535, 2.662, 5.65], [-1.25, 1.811, 5.661], [0.019, 2.688, 5.668], [-1.269, 5.343, 5.68], [-2.524, 6.225, 5.677], [1.255, 1.802, 5.702], [-3.79, 4.361, 6.838], [0.037, 3.619, 6.891], [-1.256, 0.953, 6.904], [-1.267, 4.436, 6.914], [-2.554, 3.576, 6.924], [-0.006, 0.044, 6.939], [-1.226, 2.918, 8.539], [-1.373, 5.882, 8.715], [1.325, 3.738, 8.896], [-0.484, 4.202, 10.284], [-2.145, 1.793, 10.306], [-2.892, 5.962, 10.595], [-4.677, 3.545, 10.607], [-2.544, 3.882, 11.218], [-0.014, 2.087, 11.237], [-0.025, 4.764, 12.666], [-2.536, 6.542, 12.805], [-2.916, 3.278, 13.502], [-0.452, 1.537, 13.499], [-2.108, 4.42, 13.499], [0.362, 2.679, 13.499], [-1.274, 5.652, 15.159], [1.245, 3.87, 15.16], [-3.794, 4.764, 15.164], [-1.275, 2.983, 15.171], [-2.156, 4.461, 16.821], [0.413, 2.643, 16.825], [-2.966, 3.32, 16.823], [-0.399, 1.501, 16.825], [-2.533, 6.541, 17.657], [-0.021, 4.764, 17.516]]}, "structure_relaxed_in_r2scan": {"lattice_angstrom": [[2.518, 3.561, 0.0], [-5.035, 3.561, 0.0], [-1.377, 3.11, 31.515]], "species": ["Sc", "Sc", "C", "C", "C", "C", "Sc", "Sc", "Sc", "C", "C", "C", "C", "C", "C", "C", "C", "C", "C", "C", "C", "C", "C", "C", "C", "C", "C", "C", "C", "C", "C", "C", "C", "C", "C", "C", "C", "C", "C", "C", "C", "C", "C", "C", "C", "C", "C", "C", "C", "C", "C", "C", "C", "C", "C", "C", "C", "C", "C", "C", "C", "C", "C", "C", "C", "C", "C", "C", "C", "C", "C", "C", "C", "C", "C", "C", "C", "C", "C", "C", "C", "C", "C", "C", "C", "C", "C", "Sc", "Sc", "Sc", "C", "C", "C", "C", "Sc", "Sc", "Sc", "Sc", "C", "C", "C", "C", "Ru", "Ru", "Sc", "Sc", "C", "C", "C", "C", "Sc", "Sc"], "cartesian_positions_angstrom": [[-1.184, 6.043, -12.451], [1.32, 4.253, -12.455], [-4.105, 4.572, -11.833], [-3.364, 5.707, -11.831], [-1.593, 2.779, -11.523], [-0.731, 3.929, -11.539], [-2.518, 4.422, -10.146], [0.179, 2.212, -9.972], [-0.004, 5.242, -9.672], [-3.779, 4.423, -8.18], [-1.201, 0.861, -8.161], [0.01, 3.601, -8.175], [-2.523, 3.555, -8.16], [-1.288, 4.411, -8.123], [0.023, 0.069, -8.091], [-2.513, 6.206, -6.95], [0.015, 2.678, -6.934], [-3.772, 5.357, -6.935], [-2.524, 2.658, -6.93], [-1.267, 5.341, -6.92], [-1.244, 1.81, -6.924], [-2.52, 3.568, -5.67], [-3.78, 4.454, -5.669], [-1.247, 0.9, -5.669], [-5.034, 3.569, -5.667], [0.009, 3.573, -5.671], [-1.256, 4.45, -5.658], [-2.521, 2.678, -4.412], [-2.515, 6.231, -4.41], [0.004, 2.677, -4.413], [1.26, 1.785, -4.405], [-1.259, 1.788, -4.403], [-1.258, 5.342, -4.402], [-2.518, 3.561, -3.147], [-1.259, 4.451, -3.147], [-2.518, 7.121, -3.147], [-3.777, 4.451, -3.147], [0.0, 3.561, -3.147], [-1.259, 0.89, -3.147], [-1.259, 5.341, -1.888], [-2.518, 2.67, -1.888], [-3.777, 5.341, -1.888], [-2.518, 6.231, -1.888], [-1.259, 1.78, -1.888], [0.0, 2.67, -1.888], [-2.518, 3.561, -0.629], [-1.259, 4.451, -0.629], [-2.518, 7.121, -0.629], [-3.777, 4.451, -0.629], [0.0, 3.561, -0.629], [1.259, 4.451, -0.629], [-1.259, 5.341, 0.629], [-2.518, 2.67, 0.629], [-3.777, 5.341, 0.629], [-2.518, 6.231, 0.629], [-1.259, 1.78, 0.629], [0.0, 2.67, 0.629], [-2.518, 3.561, 1.888], [-1.259, 4.451, 1.888], [-2.518, 7.121, 1.888], [-3.777, 4.451, 1.888], [0.0, 3.561, 1.888], [1.259, 4.451, 1.888], [-1.259, 5.341, 3.147], [-2.518, 2.67, 3.147], [-3.777, 5.341, 3.147], [-2.518, 6.231, 3.147], [-1.259, 1.78, 3.147], [0.0, 2.67, 3.147], [1.259, 4.453, 4.407], [-2.523, 3.558, 4.409], [0.0, 3.563, 4.398], [-1.262, 4.445, 4.408], [-3.778, 4.44, 4.406], [-0.002, -0.001, 4.41], [-2.533, 2.648, 5.661], [-1.256, 1.796, 5.672], [0.007, 2.673, 5.66], [-1.268, 5.332, 5.675], [-2.517, 6.215, 5.675], [1.256, 1.809, 5.689], [-3.794, 4.38, 6.828], [0.035, 3.6, 6.866], [-1.251, 0.899, 6.9], [-1.263, 4.411, 6.917], [-2.57, 3.59, 6.902], [0.006, 0.03, 6.92], [-1.245, 2.781, 8.418], [-1.426, 5.814, 8.71], [1.269, 3.606, 8.89], [-0.515, 4.104, 10.283], [-2.173, 1.694, 10.268], [-2.916, 5.893, 10.578], [-4.691, 3.466, 10.572], [-2.566, 3.786, 11.196], [-0.062, 1.996, 11.196], [-0.062, 4.681, 12.645], [-2.571, 6.46, 12.783], [-2.954, 3.208, 13.468], [-0.474, 1.456, 13.469], [-2.149, 4.352, 13.472], [0.333, 2.598, 13.467], [-1.31, 5.58, 15.129], [1.207, 3.799, 15.13], [-3.827, 4.689, 15.136], [-1.311, 2.909, 15.123], [-2.185, 4.388, 16.79], [0.37, 2.58, 16.791], [-2.991, 3.245, 16.786], [-0.436, 1.438, 16.792], [-2.561, 6.473, 17.614], [-0.051, 4.694, 17.476]]}}], "notes_on_the_results": {"notes": ["the search could add or remove atoms at the chemical potentials given, as if from a reservoir, and the interface energy includes what that gained; had the two crystals been their only source, with pure elements left over, the same cells would give 5.45 J/m², or less if those elements reacted in turn"]}, "run_times": ["structure search with the learned potential PET-MAD (112 atoms): 735 s on 16 vCPUs (AMD EPYC).", "r²SCAN relaxation in our DFT code (112 atoms): 77 s on 16 vCPUs (AMD EPYC).", "r²SCAN single point in our DFT code (112 atoms): 73 s on 16 vCPUs (AMD EPYC)."]}